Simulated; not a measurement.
{"property": "core-level binding energies and their shifts (XPS)", "surface": "Si(100)-(2×1), with one Cl on each dimer atom", "species": "SiCl2 (silicon dichloride), after a reaction on the surface. It has become Cl3Si (with Cl from the slab, bonded to the surface's Si). Within the slab 1 Si–Cl bond opened.", "structure_from": "r²SCAN+rVV10 in our DFT code relaxed it, after a search with a learned potential. That search was for the whole adsorbate and met this product on the way, so other products may lie lower, and the barrier to it wasn't calculated. In that functional it lies at -1.68 eV from the clean slab and the free adsorbate.", "series": ["Core levels of the products of the adsorption of SiCl2 on Si(100), changing how the surface is ended"], "slab": "The slab was cut from the bulk crystal, with 7 atomic layers and an H-capped back. The lowest 2 layers and their H are held. Here its cell has 57 Si, 16 H and 10 Cl in all, on 1.18 nm², which makes 0.85 of the added species per nm².", "definition": "A binding energy is the energy that takes one electron out of that atom's core shell, with the other electrons relaxed and the nuclei held, as in the main line of an X-ray photoelectron spectrum (XPS). It counts from the clean face's vacuum level, with the substrate's own lines held where they are on the clean face, as spectra are aligned in practice. A measured spectrum counts from the sample's Fermi level, and so lies several eV lower, so it's the distances between the lines here, the substrate's included, that compare with one. A shift is this line less the other, so that a positive one is a higher binding energy. Its initial-state part is the change in the depth of the shell's Kohn–Sham level without a hole, and its final-state part is the rest, which is negative where the hole is better screened. Satellites, multiplets and vibrations are left out.", "method": "Plane-wave PAW DFT in VASP 6.6.1, in r²SCAN, HSE06 and PBEsol, all on that one structure, with a cutoff of 450 eV, real-space projectors, Gaussian smearing of 0.05 eV, a shifted 2×2 mesh, and the Coulomb kernel cut off across the vacuum. The PAW files are Si_GW, H and Cl_GW. Each energy is the difference of two self-consistent total energies, with and without the hole (ΔSCF). The hole is spherical and has no spin, and the rest of the core is frozen. The runs have no spin. The electron leaves the slab. Our own classical correction turns the thin slab, with a hole in every cell, into a thick solid with one hole. It treats the hole as a charge in a layered dielectric (after Komsa and Pasquarello, Phys. Rev. Lett. 110, 095505, 2013), whose permittivity is the slab's own answer to a field in r²SCAN. With a hole the bands' fillings are held, with few or no empty bands, so VASP's warnings of too few bands and of their order are expected. The energy is minimised until a step gains under 3 meV, or for at most 16 steps (twice, if those still gain over 30), in PBEsol from the ground state's orbitals, and then in each other functional from the last one's. That aims at the state which grows out of the ground state, though where the hole pulls an empty level down, electrons can drift into it. HSE06 took one point of that mesh, plus r²SCAN's change from there to the whole mesh. Charges are Bader's, from critic2, and count the hole's own. They're only a rough guide to a shift, since a hole makes its atom's basin swell, and the border between two atoms of one element moves easily. So a species' gain of Bader electrons overstates what the hole draws from the slab, most of all where its atom is bonded to the surface. A bond here is a distance within about 0.4 Å of the sum of two covalent radii.", "scale": "The calculation gives only differences, so each functional is made to match one measured line of each element, which no shift depends on: Si 2p3/2 at 107.1 eV in SiH4 gas (our estimate from the 107.3 eV that Ozaki et al., 2016 give for Si 2p, which we take for the doublet's centre); Cl 2p3/2 at 207.39 eV in HCl gas (as given by Beach, 1985).", "known_errors": "Our lab check was on bare and ended faces of Si, Ge, diamond and SiC, small organic molecules on Si and Ge, and bare III–V faces. r²SCAN missed 31 measured shifts between two lines of one element in one sample by 0.12 eV on average, or 25% of their mean size (HSE06 by 0.12 eV and PBEsol by 0.14 eV), and by 0.6 at most, and had the right sign in 24 of the 25 of 0.2 eV or more. It missed 6 distances between lines of unlike elements by 0.17 eV on average, or 0.06% (HSE06 by 0.16 eV and PBEsol by 0.24 eV), and by 0.3 at most. In a change of those from one species or surface to another it missed by 0.23 eV, or 25% of the changes' mean size. That met our own marks. It had no case like this one, with such a species on this sort of substrate, so these values' errors may be larger. On the molecules by which we chose the PAW files, r²SCAN's shifts differed on average from those of all-electron PySCF, whose whole core relaxes, by 0.18 eV for Si (7%; 6 molecules; 0.11 eV in the final-state part alone) and 0.09 eV for Cl (3%; 7 molecules; 0.03 eV in the final-state part alone). In tests on a few insulators and semiconductors, a line moved by 0.03 eV on average and 0.16 at most with the holes twice as far apart, at the same coverage (21 holes, in PBEsol); by 0.03 eV on average and 0.10 at most with a thicker slab (9 holes, in PBEsol); by 0.01 eV on average and 0.08 at most with a finer k-mesh (15 holes, in PBEsol); by 0.03 eV on average and 0.13 at most with a cutoff of 600 eV and exact projectors (9 holes, in r²SCAN). No shift of a surface species from a free molecule was checked against measurements, and such a one also has the error of the face's vacuum level. The lines are for this coverage, and include the field of the species in the other cells. In three PBEsol tests outside metals, a quarter of the coverage moved a line by 0.14 to 0.37 eV, or 14 to 27% of the species' change to the vacuum level. A line also depends on its structure: bonds 0.02 Å shorter moved one molecule's Hf 4f by 0.22 eV.", "substrate": {"about": "Its own lines are of a hole on one atom near the clean slab's middle, which is only 6 Å under its outermost atoms, moved by their initial-state shifts to the mean of that element's atoms there.", "binding_energy_eV": {"Si 2p3/2": {"r²SCAN": 104.93, "HSE06": 105.07, "PBEsol": 105.01}}, "standard_deviation_of_those_atoms'_levels_in_r²SCAN_eV": {"Si": 0.14}, "electronic_permittivity_in_the_slab's_middle_in_r²SCAN": 11.4, "change_of_the_vacuum_level_from_the_clean_face's_in_r²SCAN_eV": -0.07}, "lines": [{"line": "Si 2p3/2", "atom": "Si1", "which_is": "Si in Cl2Si, bonded to 2 Cl, and to Cl and Si of the surface", "atoms_like_it_with_itself": 1, "bond_lengths_ang": {"Cl": [2.03, 2.03], "surface Cl": [2.05], "surface Si": [2.35]}, "height_over_the_clean_face's_outermost_heavy_atom_ang": 0.3, "binding_energy_eV": {"r²SCAN": 107.69, "HSE06": 107.82, "PBEsol": 107.51}, "shifts": [{"from": "the substrate's own line", "eV": {"r²SCAN": 2.77, "HSE06": 2.75, "PBEsol": 2.5}, "initial-state_part_in_r²SCAN_eV": 1.85, "final-state_part_in_r²SCAN_eV": 0.92}, {"from": "free SiCl2's Si bonded to 2 Cl", "eV": {"r²SCAN": -1.53, "HSE06": -1.61, "PBEsol": -1.72}, "initial-state_part_in_r²SCAN_eV": 1.01, "final-state_part_in_r²SCAN_eV": -2.54}], "in_r²SCAN": {"bader_charge_without_and_with_the_hole_e": [2.04, 1.37], "species'_gain_of_bader_electrons_with_the_hole": 1.0, "correction_for_the_hole's_images_already_included_eV": 2.78}}, {"line": "Cl 2p3/2", "atom": "Cl2", "which_is": "Cl in Cl2Si, bonded to Si", "atoms_like_it_with_itself": 2, "bond_lengths_ang": {"Si": [2.03]}, "height_over_the_clean_face's_outermost_heavy_atom_ang": 1.5, "binding_energy_eV": {"r²SCAN": 205.06, "HSE06": 205.07, "PBEsol": 204.98}, "shifts": [{"from": "free SiCl2's Cl bonded to Si", "eV": {"r²SCAN": -1.08, "HSE06": -1.03, "PBEsol": -1.17}, "initial-state_part_in_r²SCAN_eV": 0.44, "final-state_part_in_r²SCAN_eV": -1.52}], "in_r²SCAN": {"bader_charge_without_and_with_the_hole_e": [-0.72, 0.01], "species'_gain_of_bader_electrons_with_the_hole": 0.5, "correction_for_the_hole's_images_already_included_eV": 2.96}}, {"line": "Si 2p3/2", "atom": "Si3", "which_is": "surface Si bonded to 3 Si, and to Si of the species", "atoms_like_it_with_itself": 1, "bond_lengths_ang": {"Si": [2.37, 2.37, 2.42], "species Si": [2.35]}, "height_over_the_clean_face's_outermost_heavy_atom_ang": -1.9, "binding_energy_eV": {"r²SCAN": 105.07, "HSE06": 105.24, "PBEsol": 105.15}, "shifts": [{"from": "the substrate's own line", "eV": {"r²SCAN": 0.14, "HSE06": 0.16, "PBEsol": 0.14}, "initial-state_part_in_r²SCAN_eV": 0.06, "final-state_part_in_r²SCAN_eV": 0.08}], "in_r²SCAN": {"bader_charge_without_and_with_the_hole_e": [0.07, -1.42], "correction_for_the_hole's_images_already_included_eV": 2.54}}, {"line": "Cl 2p3/2", "atom": "Cl4", "which_is": "surface Cl bonded to Si of the species", "atoms_like_it_with_itself": 1, "bond_lengths_ang": {"species Si": [2.05]}, "height_over_the_clean_face's_outermost_heavy_atom_ang": -0.1, "binding_energy_eV": {"r²SCAN": 204.86, "HSE06": 204.87, "PBEsol": 204.79}, "in_r²SCAN": {"bader_charge_without_and_with_the_hole_e": [-0.74, -0.03], "correction_for_the_hole's_images_already_included_eV": 2.76}}], "agreement_of_the_functionals": {"shifts_whose_sign_they_agree_on": 4, "shifts_whose_sign_they_disagree_on": 0, "their_mean_span": "0.16 eV, or 11% of the shifts' mean size"}, "clean_face's_top_atoms'_binding_energies_in_r²SCAN_eV": ["Cl bonded to Si, 0.0 Å deep: 204.56", "Si bonded to Cl and 3 Si, 1.9 Å deep: 105.80", "Si bonded to 4 Si, 3.2 Å deep: 104.85"], "structure": {"about": "In Å, with z along the outward normal. The atoms with lines are numbered, and the rest of the species and the slab's nearest atoms follow.", "cell_ang": [[10.872, 0.0, 0.0], [0.0, 10.872, 0.0], [0.0, 0.0, 23.0]], "atoms": ["Si1 0.00 0.00 0.00", "Cl2 0.35 -1.54 1.28", "Si3 0.90 -0.42 -2.13", "Cl4 -2.02 0.13 -0.34", "Cl 0.54 1.72 0.93", "Si 1.78 1.40 -3.36", "Si -0.91 -1.34 -3.34", "Si 2.61 -2.13 -2.20", "Cl -2.50 3.34 -0.16", "Cl -2.46 -3.09 -0.24", "Cl 3.32 2.96 -0.29", "Cl -5.29 0.12 -0.22", "Cl 3.23 -2.71 -0.32", "Si 3.07 0.12 -4.88", "Si 0.35 -2.61 -4.88"]}, "run_times": ["the ground state of a slab in VASP, in PBEsol and then r²SCAN, with its answer to a field (83 atoms): 499 s on 16 vCPUs (AMD EPYC).", "the ground state of a slab in VASP, in PBEsol and then r²SCAN and then HSE06 (83 atoms): 533 s on 16 vCPUs (AMD EPYC).", "a core hole of a slab in VASP, in PBEsol and then r²SCAN, 4 runs (83 atoms): 208 to 295 s each on 16 vCPUs (AMD EPYC, Intel Xeon).", "a core hole of a slab in VASP, in PBEsol and then r²SCAN and then HSE06, 4 runs (83 atoms): 362 to 597 s each on 16 vCPUs (AMD EPYC, Intel Xeon)."]}